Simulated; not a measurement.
{"material": "amorphous La₂Hf₂O₇", "defect": "S in place of O", "method": "These results are calculated by density functional theory, in the hybrid HSE06 unless a key names another functional. The film is modelled by 6 periodic cells, with no surface, which were chosen from 8 for a low energy and a wide gap. First the learned potential PET-MAD-S 1.6 quenched them from the melt at about 80 K/ps, with springs to keep hot anions from pairing. r²SCAN then aged each by keeping whichever of over 100 local disturbances lowered it, and r²SCAN+rVV10 relaxed it to zero stress. Plain r²SCAN then relaxed its atoms once more. Each site is a random O atom of a cell. The film only relaxes about the defect, and isn't melted or annealed with it, so an impurity that was there during growth may be bonded otherwise. Our plane-wave PAW DFT code relaxed each charge at fixed volume and spin, first in r²SCAN (500 eV) from distorted starts and from the neighbouring charges' structures, and then in HSE06 (450 eV) from the best of those, at Γ. Spin–orbit coupling and zero-point motion are left out. Charged cells have Kumagai and Oba's correction, and vertical levels that of Gake et al., both in our own code, with the film's dielectric constants from perturbation theory in r²SCAN, at Γ in one to three of its cells.", "known_error": "In our tests, mostly on vacancies, H and main-group guests in oxides and nitrides, a site's thermodynamic level in HSE06 moved by 0.05 eV in VASP at the same structures (root mean square), by 0.2 in a cell four times as large, and by 0.2 with 60% more starts, which moved a mean of six sites by 0.1. Most hardly moved, and a few by 1 eV or more. Those starts moved HSE06's vertical levels by 0.4 eV, and formation energies in both HSE06 and r²SCAN by 0.2, apart from two sites in Si₃N₄. Where we compared them, HSE06's gaps of such cells lay from about 1.5 eV under measured ones (SiO₂ and AlN) to about 1 over (Nb₂O₅), so whether a level near an edge is in a real film's gap isn't settled.", "check_against_measurements": "In HSE06, eleven vertical levels in amorphous oxides were 0.9 eV from measured absorption, photoemission and detrapping energies (root mean square), which misses our bar of 0.6, though an absorption also has the attraction that these leave out. The error in a change was 1.2 eV, against 2.1 for predicting none. HSE06's thermodynamic levels in two silicate glasses failed against redox potentials in melts: under 80% of pairs were in order, and changes were worse than predicting none. A melt compensates each charge and these cells don't, and the errors follow the defect's charge, by about 1 eV for each unit.", "definitions": "A level is the Fermi level at which two relaxed charges are equal in energy, whatever barrier lies between them. A vertical level keeps the atoms of its first charge, and has no attraction between electron and hole. Each method's edges are its own highest filled and lowest empty levels of the same cell with nothing added. They can be tail states, and they and the film's own traps can lie on the miscoordinated atoms that a fast quench leaves. U is the level at which a charge gains an electron less that at which it loses one. It is given only at sites where every carrier is on or beside the defect, so its mean needn't be the difference of the mean levels. A carrier counts as spread if under about half of it lies in a sphere of 15 atoms' volume. So small a cell can't hold a shallow, hydrogen-like state. A state with no unpaired electron is spin-restricted. Each method has its own state of each charge, which is the lowest that it found, except that one with a spread carrier has to be 0.7 eV lower to count, and one with a carrier trapped elsewhere 0.5 eV. Charges that weren't tried can be lower, as the film itself can trap further carriers. A bond is any contact within 0.45 Å of the covalent radii's sum that no third atom bridges at over 80°. Formation energies have the Fermi level at the method's own valence edge, and exchange atoms with orthorhombic S₈ and O₂ molecules. They leave out what the glass itself gained, where undoing the defect shows a gain. An atom's spin or share is that in its Voronoi cell.", "charges_tried": ["+2", "+1", "0", "−1"], "site": "2 of 6", "place_angstrom": [4.06, 1.74, 0.41], "bonds_of_the_O_that_was_there_in_r2scan": "Hf at 2.13, Hf at 2.13, La at 2.38, La at 2.50 Å", "the_host_cells_atoms_by_number_of_bonds_in_r2scan": {"Hf": {"5": 1, "6": 17, "7": 2}, "La": {"6": 1, "7": 10, "8": 9}, "O": {"3": 13, "4": 55, "5": 2}}, "structure_before_relaxing_made_from_the_r2scan_host": {"lattice_angstrom": [[11.857, -0.414, -0.099], [-0.416, 11.596, -0.217], [-0.102, -0.222, 11.508]], "positions_angstrom": {"Hf1": [1.47, 8.93, 4.31], "Hf2": [7.55, 11.41, 9.26], "Hf3": [2.29, 0.39, 5.08], "Hf4": [8.25, 9.56, 6.83], "Hf5": [4.91, 8.23, 5.99], "Hf6": [11.11, 3.63, 7.07], "Hf7": [2.68, 2.45, 7.59], "Hf8": [8.72, 3.78, 10.34], "Hf9": [5.84, 8.78, 2.05], "Hf10": [3.91, 6.33, 3.32], "Hf11": [2.47, 0.66, 10.66], "Hf12": [2.04, 5.89, 6.21], "Hf13": [1.35, 3.38, 4.1], "Hf14": [3.97, 5.89, 11.33], "Hf15": [1.48, 6.65, 9.42], "Hf16": [10.89, 9.5, 9.53], "Hf17": [10.26, 7.0, 11.41], "Hf18": [7.69, -0.51, 4.3], "Hf19": [4.22, 3.43, 1.7], "Hf20": [9.77, 8.72, 3.21], "La21": [5.21, -0.06, 6.84], "La22": [10.74, 7.18, 7.08], "La23": [10.96, 1.38, 10.07], "La24": [7.7, 6.03, 5.31], "La25": [7.95, 2.4, 7.23], "La26": [4.32, 0.1, 2.28], "La27": [1.73, 8.95, 0.97], "La28": [7.31, 5.66, 1.47], "La29": [10.96, 5.64, 3.89], "La30": [11.07, 0.12, 6.3], "La31": [4.85, 9.31, 10.22], "La32": [5.19, 2.8, 4.82], "La33": [0.51, 0.69, 2.02], "La34": [8.5, 10.74, 0.86], "La35": [9.25, 2.46, 13.62], "La36": [2.11, 9.68, 7.72], "La37": [7.42, 7.18, 9.24], "La38": [0.96, 4.46, 0.63], "La39": [5.74, 2.06, 10.44], "La40": [5.1, 4.9, 7.87], "O41": [9.47, 7.31, 1.72], "O42": [0.18, 6.56, 11.34], "O43": [2.83, 4.45, 7.37], "O44": [2.36, 5.15, 4.14], "O45": [7.68, 3.36, 12.08], "O46": [3.18, 9.29, 5.47], "O47": [6.01, 6.85, 7.01], "O48": [8.44, 7.58, 7.09], "O49": [0.46, 4.56, 5.57], "O50": [6.06, 12.42, 8.31], "O51": [9.37, 10.76, 10.06], "O52": [0.77, 7.41, 5.57], "O53": [10.29, 9.56, 7.52], "O54": [0.75, -0.14, 9.64], "O55": [4.74, 2.51, 7.17], "O56": [2.75, 0.4, 7.08], "O57": [2.85, 7.63, 10.77], "O58": [10.05, 2.2, 6.11], "O59": [8.96, -0.02, 7.62], "O60": [8.43, 0.64, 2.88], "O61": [0.64, 10.4, 5.58], "O62": [9.88, 5.11, 6.14], "O63": [6.47, 9.71, 5.75], "O64": [8.68, 4.9, 3.2], "O65": [0.57, 1.38, 4.38], "O66": [9.73, 7.69, 9.58], "O67": [5.12, 4.34, 0.11], "O68": [0.5, 8.48, 9.04], "O69": [8.51, 1.71, 10.03], "O70": [-0.65, 9.48, 0.07], "O71": [7.18, 9.48, 8.64], "O72": [-0.2, 3.97, 2.82], "O73": [-0.09, 8.36, 3.09], "O74": [9.03, 10.28, 4.98], "O75": [2.38, 5.06, 10.33], "O76": [3.85, 6.52, 5.47], "O77": [6.32, 11.29, 10.86], "O78": [8.59, 5.75, 10.93], "O79": [9.68, 7.43, 4.75], "O80": [12.14, 5.31, 7.94], "O81": [10.36, 10.38, 2.35], "O82": [3.57, -0.82, 9.81], "O83": [5.65, 10.54, 3.06], "O84": [0.52, 2.46, 7.78], "O85": [4.5, 9.31, 7.7], "O86": [6.87, 8.73, 0.28], "O87": [2.62, 2.49, 5.44], "O88": [9.87, 3.48, 8.65], "O89": [2.58, 7.15, 7.83], "O90": [4.27, 9.59, 1.01], "O91": [10.33, 0.79, 12.39], "O92": [1.82, 11.26, 0.56], "O93": [6.94, 0.99, 5.46], "O94": [1.8, 10.71, 3.19], "O95": [10.45, 3.43, 11.41], "O96": [7.0, 3.92, 9.13], "O97": [7.82, 9.27, 2.79], "O98": [5.08, 6.91, 1.48], "O99": [5.15, 4.68, 3.15], "O100": [6.73, 4.14, 6.11], "O101": [5.57, 7.63, 3.92], "O102": [2.45, 2.71, 2.51], "O103": [5.44, 2.16, 2.59], "O104": [2.64, 7.91, 2.95], "O105": [3.31, 2.07, 9.43], "O106": [3.05, 5.3, 1.53], "O107": [5.27, 6.45, 9.89], "O108": [12.99, 1.82, -0.18], "O109": [3.8, 12.15, 4.46], "S110": [4.06, 1.74, 0.41]}}, "gap_in_hse06_ev": 5.18, "gap_in_r2scan_ev": 4.05, "levels": [{"charges": "+2/+1", "above_valence_edge_in_hse06_ev": 3.2, "below_conduction_edge_in_hse06_ev": 1.98, "above_valence_edge_in_r2scan_ev": 2.27}, {"charges": "+1/0", "above_valence_edge_in_hse06_ev": 1.33, "below_conduction_edge_in_hse06_ev": 3.85, "above_valence_edge_in_r2scan_ev": 0.64}, {"charges": "0/−1", "above_valence_edge_in_hse06_ev": 4.41, "below_conduction_edge_in_hse06_ev": 0.77, "above_valence_edge_in_r2scan_ev": 3.56, "notes_on_hse06": ["Here a carrier lies mainly on the film's atoms beyond the defect's first neighbours at charge −1, in a trap that the film has anyway or that the defect made."]}, {"charges": "+2/0", "above_valence_edge_in_hse06_ev": 2.27, "below_conduction_edge_in_hse06_ev": 2.92, "above_valence_edge_in_r2scan_ev": 1.46}], "vertical_levels": [{"from_charge": "+1", "to_charge": "+2", "above_valence_edge_in_hse06_ev": -0.1, "below_conduction_edge_in_hse06_ev": 5.29, "notes_on_hse06": ["Here it lies within the valence band."]}, {"from_charge": "+1", "to_charge": "0", "above_valence_edge_in_hse06_ev": 2.92, "below_conduction_edge_in_hse06_ev": 2.27}, {"from_charge": "0", "to_charge": "+1", "above_valence_edge_in_hse06_ev": 0.17, "below_conduction_edge_in_hse06_ev": 5.01}], "u_by_charge_in_hse06_ev": {"+1": -1.87}, "states_in_hse06": [{"charge": "+2", "unpaired_electrons": 0, "carriers": "on or beside the defect", "lowest_of_the_charges_tried_at_fermi_levels": "below 2.27 eV", "formation_energy_in_r2scan_ev": 1.38, "correction_included_in_hse06_ev": 0.4, "bonds_of_the_added_S": "O at 1.70, La at 2.88, La at 2.89 Å", "new_bonds_between_anions": ["O77–S110 at 1.70 Å"], "unpaired_electrons_tried_in_either_method": [0, 2], "starts": {"HSE06": 1, "r²SCAN": 17}, "largest_force_ev_per_angstrom": 0.048, "relaxed_positions_of_atoms_that_moved_over_0.15_angstrom": {"Hf11": [2.26, 0.46, 10.5], "Hf19": [4.17, 3.64, 1.87], "La26": [4.3, -0.04, 2.41], "La28": [7.53, 5.88, 1.46], "La31": [4.75, 9.13, 10.11], "La39": [5.54, 2.42, 9.92], "La40": [5.02, 5.1, 7.72], "O45": [7.73, 3.57, 12.13], "O54": [0.67, -0.15, 9.5], "O55": [4.74, 2.59, 7.41], "O67": [4.86, 4.18, 0.07], "O77": [6.37, 10.91, 10.77], "O82": [3.43, -1.02, 9.8], "O86": [6.89, 8.5, 0.24], "O92": [1.94, 11.37, 0.56], "O96": [7.05, 4.06, 9.07], "O99": [5.01, 4.66, 3.34], "O102": [2.38, 2.82, 2.41], "O103": [5.19, 2.11, 2.5], "O105": [3.22, 1.97, 9.57], "S110": [6.32, 0.76, 0.51]}}, {"charge": "+1", "unpaired_electrons": 1, "carriers": "on or beside the defect", "formation_energy_in_r2scan_ev": 3.65, "correction_included_in_hse06_ev": 0.13, "bonds_of_the_added_S": "Hf at 2.63, La at 2.69, La at 2.69, Hf at 2.76 Å", "atoms_with_most_spin": [{"atom": "S110", "spin": 0.46}, {"atom": "O103", "spin": 0.4, "from_the_added_atom_angstrom": 2.3, "bonds": "Hf at 2.04, La at 2.39, La at 2.46 Å"}], "other_minima": [{"uncorrected_energy_over_this_in_hse06_ev": 0.16, "unpaired_electrons": 1}], "unpaired_electrons_tried_in_either_method": [1], "starts": {"HSE06": 2, "r²SCAN": 15}, "largest_force_ev_per_angstrom": 0.02, "relaxed_positions_of_atoms_that_moved_over_0.15_angstrom": {"Hf11": [2.37, 0.5, 10.62], "La26": [4.24, -0.21, 2.54], "La28": [7.48, 5.81, 1.44], "La39": [5.47, 2.56, 9.78], "La40": [4.97, 5.18, 7.68], "O45": [7.77, 3.51, 12.14], "O55": [4.73, 2.63, 7.39], "O77": [6.59, 10.86, 10.92], "O86": [6.95, 8.37, 0.31], "O96": [7.1, 4.14, 9.03], "O99": [5.04, 4.58, 3.25], "O103": [5.27, 2.02, 2.6], "O105": [3.13, 2.06, 9.51], "S110": [4.82, 1.36, 0.41]}}, {"charge": "0", "unpaired_electrons": 0, "lowest_of_the_charges_tried_at_fermi_levels": "above 2.27 eV and below 4.41 eV", "formation_energy_in_r2scan_ev": 4.29, "bonds_of_the_added_S": "Hf at 2.54, La at 2.63, Hf at 2.65, La at 2.68 Å", "other_minima": [{"uncorrected_energy_over_this_in_hse06_ev": 0.3, "unpaired_electrons": 0}], "unpaired_electrons_tried_in_either_method": [0], "starts": {"HSE06": 3, "r²SCAN": 12}, "largest_force_ev_per_angstrom": 0.022, "relaxed_positions_of_atoms_that_moved_over_0.15_angstrom": {"Hf11": [2.37, 0.51, 10.59], "La26": [4.31, -0.06, 2.51], "La28": [7.46, 5.79, 1.46], "La39": [5.39, 2.6, 9.76], "La40": [4.97, 5.2, 7.68], "O45": [7.81, 3.51, 12.16], "O47": [6.06, 6.96, 6.93], "O55": [4.71, 2.61, 7.42], "O77": [6.6, 10.88, 10.94], "O82": [3.39, -1.01, 9.74], "O86": [6.93, 8.39, 0.29], "O96": [7.13, 4.12, 9.04], "O103": [5.32, 2.1, 2.81], "O105": [3.01, 2.1, 9.47], "O109": [3.8, 12.11, 4.6], "S110": [4.67, 1.3, 0.23]}}, {"charge": "−1", "unpaired_electrons": 1, "carriers": "some trapped elsewhere in the film", "lowest_of_the_charges_tried_at_fermi_levels": "above 4.41 eV", "formation_energy_in_r2scan_ev": 7.85, "correction_included_in_hse06_ev": 0.0, "bonds_of_the_added_S": "Hf at 2.55, La at 2.63, Hf at 2.64, La at 2.68 Å", "atoms_with_most_spin": [{"atom": "La29", "spin": 0.27, "from_the_added_atom_angstrom": 8.1, "bonds": "O at 2.38, O at 2.41, O at 2.51, O at 2.59, O at 2.67, O at 2.83, O at 2.87 Å"}, {"atom": "La38", "spin": 0.16, "from_the_added_atom_angstrom": 4.9, "bonds": "O at 2.36, O at 2.44, O at 2.45, O at 2.52, O at 2.53, O at 2.59, O at 3.06 Å"}, {"atom": "Hf17", "spin": 0.13, "from_the_added_atom_angstrom": 7.8, "bonds": "O at 1.99, O at 2.04, O at 2.05, O at 2.07, O at 2.09 Å"}, {"atom": "O42", "spin": 0.1, "from_the_added_atom_angstrom": 7.0, "bonds": "Hf at 1.99, Hf at 2.13, La at 2.52, La at 3.00 Å"}], "other_minima": [{"uncorrected_energy_over_this_in_hse06_ev": 0.58, "unpaired_electrons": 1}], "unpaired_electrons_tried_in_either_method": [1], "starts": {"HSE06": 4, "r²SCAN": 13}, "largest_force_ev_per_angstrom": 0.028, "relaxed_positions_of_atoms_that_moved_over_0.15_angstrom": {"Hf11": [2.35, 0.52, 10.62], "La26": [4.3, -0.02, 2.52], "La28": [7.45, 5.8, 1.47], "La29": [11.02, 5.73, 3.58], "La39": [5.4, 2.61, 9.76], "La40": [4.91, 5.24, 7.68], "O42": [0.2, 6.48, 11.06], "O45": [7.77, 3.51, 12.16], "O47": [6.06, 6.95, 6.91], "O55": [4.7, 2.65, 7.44], "O62": [9.68, 5.04, 6.43], "O72": [-0.18, 3.8, 2.78], "O77": [6.58, 10.86, 10.93], "O82": [3.37, -1.03, 9.79], "O86": [6.92, 8.41, 0.33], "O88": [9.95, 3.33, 8.71], "O96": [7.15, 4.13, 9.04], "O103": [5.36, 2.13, 2.8], "O105": [3.01, 2.09, 9.49], "O109": [3.8, 12.15, 4.61], "S110": [4.67, 1.32, 0.23]}}]}